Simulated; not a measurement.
{"formula": "LaFe4B", "space_group": "P6/mmm", "property": "plasma frequency and Fermi velocity", "method": {"name": "r²SCAN", "program": "The DFT code and BoltzTraP2 26.3.1", "known_error": "In our tests on 28 metals, its plasma frequencies missed the measured ones by 13% in the median and were mostly too high, most of all in the magnets Fe and FeSn, at 1.7 and 2.6 times the measured."}, "notes": ["BoltzTraP2 interpolated the bands from 1680 irreducible k-points. The sums over the Fermi surface are at 300 K, without spin–orbit coupling. The plasma frequency is Drude's, unscreened. All electrons are taken to have one mean free path λ, which isn't calculated. Correlations that make electrons heavier are left out.", "These are the figures of the magnetic order that is given, and can change much with that order.", "The remaining notes are on the crystal's structure and ground state.", "r²SCAN puts the magnetic metals Cr, Fe and Co too low in energy beside many of their compounds, so one that has been made can seem unstable, most of all where that element is among its competing phases.", "r²SCAN can give a metal moments that are too large, or that the real one lacks, and can choose the wrong order."], "caution": "The crystal's structure or ground state is in some doubt; see the notes after the results.", "values": {"plasma_frequency_eV": 2.94, "rms_fermi_velocity_1e5_m_per_s": 2.82, "resistivity_times_mean_free_path_1e-16_ohm_m2": 19.0, "lowest_plasma_frequency_eV": 2.55, "highest_plasma_frequency_eV": 3.6, "resistivity_times_mean_free_path_along_best_axis_1e-16_ohm_m2": 17.0, "resistivity_times_mean_free_path_along_worst_axis_1e-16_ohm_m2": 20.2, "spin_polarisation_of_current_percent": 50}, "structure": {"cell": {"a": 5.23, "c": 7.113}, "sites": [["La", "1a", 0, 0, 0], ["La", "1b", 0, 0, 0.5], ["Fe", "2c", "1/3", "2/3", 0], ["Fe", "6i", 0.5, 0, 0.2875], ["B", "2d", "1/3", "2/3", 0.5]], "relaxed_in": "r²SCAN", "starting_structure": "a calculated one from the Alexandria database"}, "ground_state": {"method": "r²SCAN", "program": "dft", "energy_above_hull_meV_per_atom": 105, "magnetic_order": "ferromagnetic", "kind_of_order_is_decided_in_this_method": false}, "notes_on_the_results": {"notes": ["The plasma frequency is 2.55 eV in the ab plane and 3.60 along c, with a root mean square of 2.94.", "The resistivity times λ is 20.2 × 10⁻¹⁶ Ω m² in the ab plane and 17.0 along c, with a harmonic mean of 19.0.", "The mean plasma frequency is 2.55 eV for the majority spin and 1.47 eV for the minority spin, which add in squares. In these sums the two spins have 0.22 and 0.36 states per eV and atom, with root-mean-square velocities of 3.96 and 1.79 × 10⁵ m/s. With one relaxation time, the current's spin polarisation is 50%, in favour of the majority spin.", "The remaining notes are on the crystal's structure and ground state.", "The magnetic order is undecided, since the lowest states are too close to rank with confidence."]}, "run_times": {"this_property": ["r²SCAN single point with band energies, 14 runs (12 atoms, 800 k-points, spin-polarised): from 16 s (bands at 48 k-points) to 82 s (bands at 320 k-points) on 16 vCPUs, summing to 7.4 min.", "BoltzTraP2, band interpolation and Boltzmann transport, 5 runs (12 atoms, 18 bands): from 6 s (48 irreducible k-points) to 41 s (1,680 irreducible k-points) on 4 vCPUs (AMD EPYC), summing to 71 s.", "Together these used 2.0 vCPU-hours."]}}